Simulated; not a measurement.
{"series": "Guests making the same hops into vacancies of amorphous W₃₆Si₁₄N₅₀, in which only the guest changes", "guest": "Li", "host": "amorphous W₃₆Si₁₄N₅₀", "what": "One Li atom on a site of W, hopping into a vacancy of that site's element beside it. A real glass needn't diffuse by vacancies, which can close up, above all when it's warm.", "method": "Plane-wave PAW DFT in our DFT code, in neutral cells at the host's own lattice, with a Gaussian smearing of 0.1 eV and no vibrational terms. r²SCAN relaxed the atoms to about 0.025 eV/Å, and ran climbing-image elastic bands to 0.06, at the one k-point (¼, ¼, ¼) and without the program's default test that a top has only one unstable direction. Its energies are single points with a search for lower electronic states, on a shifted 2×2×2 mesh, with a smooth cutoff centred on 510 eV, and are extrapolated to no smearing. PBEsol and RPBE have the same structures, scaled to the host's volume in that functional, with no relaxation or search of their own, so a very low barrier can come out negative. They start from r²SCAN's state, or for a foreign guest from V to Ni afresh, with a moment on it.", "search": "The learned potential PET-MAD-S 1.6 tried 24 random vacancies, each with up to three of its nearest like atoms. 24 stayed open at both ends of a hop with a barrier, and each took its easiest such hop. r²SCAN ran 12 of them for the host's own atom, and these are among those that it confirmed. So they aren't a fair sample of all its sites, and probably favour that atom over a guest. A guest starts from that atom's band. The potential also relaxed three bowed paths for it, and r²SCAN ran the lowest that went another way, if that was about as low. Other neighbours' hops, and the vacancy's way back round the guest, weren't tried.", "definitions": "The substitution energy is that of exchanging a host atom for the guest, with both elements as reservoirs. It and the binding count from any lower state to which the host relaxed once its atom was put back (host_settled_by_eV). A vacancy's formation energy is against its own element too. The binding is positive where the guest makes the vacancy cheaper to form. The barrier is the path's top over its start. The activation over the host's own atom is the guest's barrier, less that atom's on the same hop and less the binding. An element's reference is its crystal, relaxed in each functional: body-centred cubic Li; body-centred cubic W. A rate is (kT/h) exp(−barrier/kT), with that prefactor assumed, for a guest that is already at the start. It ignores the hop back, and so is no rate of diffusion. Neighbours lie within 0.45 Å of the sum of the two covalent radii. Charges and volumes are Bader's, and are null where the program warned of unstable basins at or beside the guest, and for Be, whose charges proved erratic. Moments are Hirshfeld's, and in a host that is otherwise no magnet a small one on the cell alone may be an artefact. atoms_near lists those within 3.6 Å of the guest, by their x, y and z from it in Å. band is at the one k-point, and gives each image's distance of the guest from its start in Å, and its energy in eV. Of the other bands, an unfinished one was usually stopped as too high, so its top is no saddle, and one to no well ends under 0.05 eV below its top. band's_warnings are the program's own codes. estimated_change_at_a_relaxed_volume_eV comes from the pressures and the bulk modulus, and isn't included in any value.", "lab_check": "This sort of host hasn't been checked. In metallic glasses, changes between guests in the main method's mean activation over the host's own atom missed those in measured activation energies of diffusion by 105% of their size.", "known_errors": "Sites differ, and one guest's barriers in one host scatter by a median 60% of their mean. A missed path leaves a barrier too high. Twice as many bowed paths from another seed moved 48 barriers by a mean of 0.000 eV (0.0% of their mean size). Going from the one k-point to the mesh moved 1309 barriers of voids and vacancies by a mean of 0.05 eV (5% of their mean size), and a 3×3×3 mesh then moved 16 voids' barriers by a mean of 0.02 eV (1% of their mean size). VASP's r²SCAN, on the same structures, differed from 23 barriers by a mean of 0.005 eV (0.5% of their mean size). The test of a top's order left 13 voids' barriers unchanged, 12 of them in metallic glasses. Three more, in trial cells of nitrides, gave no comparison, as the repeat found a lower start. No larger cell was tried.", "the_host": {"cells": "3 periodic cells with no surface, chosen from four or five for a low energy and no strong Bragg peak, though so small a cell can be partly ordered or demixed. Learned potentials quenched them from the melt (NEP89, under 1 GPa, at about 100 K/ps; PET-MAD-S 1.6 at about 200 K/ps), with springs to keep hot anions from pairing. The learned PET-MAD-S 1.6 annealed each briefly and kept whichever of 410 or more local disturbances, swaps of unlike atoms among them, lowered it, and r²SCAN relaxed it to about zero stress. Such a glass can still settle further, and a deposited film can be more porous, less pure or crystalline.", "atoms_in_a_cell": {"N": 56, "Si": 16, "W": 40}, "in_r²SCAN_without_spin": {"density_g_cm3": 10.64, "one_cell's_rough_bulk_modulus_GPa": 210, "states_at_the_Fermi_level_per_eV_and_atom": 0.23}}, "over_the_hops": {"on_W_sites": {"substitution_energy_eV": {"count": 4, "mean": {"r²SCAN": -1.29, "PBEsol": -0.94, "RPBE": -1.21}, "r²SCAN's_range": [-1.63, -1.04], "r²SCAN's_standard_error": 0.14, "methods'_agreement_beyond_0.05_eV": {"on_each_member's_sign": {"agree": 4, "disagree": 0}, "on_each_pair's_order": {"agree": 5, "disagree": 0, "too_close_to_tell": 1}}}, "barrier_eV": {"count": 4, "mean": {"r²SCAN": 0.36, "PBEsol": 0.36, "RPBE": 0.3}, "r²SCAN's_range": [0.31, 0.44], "r²SCAN's_standard_error": 0.03, "methods'_agreement_beyond_0.05_eV": {"on_each_member's_sign": {"agree": 4, "disagree": 0}, "on_each_pair's_order": {"agree": 1, "disagree": 0, "too_close_to_tell": 5}}}, "activation_over_the_host's_own_atom_eV": {"count": 1, "mean": {"r²SCAN": -1.01, "PBEsol": -1.04, "RPBE": -0.98}, "methods'_agreement_beyond_0.05_eV": {"on_each_member's_sign": {"agree": 1, "disagree": 0}}}}}, "hops": [{"hop": 1, "cell": 1, "between_sites_of": "W", "left_the_site": "With no vacancy beside it, the guest slid 1.0 Å off the site.", "no_binding": "Beside the vacancy the guest led to an arrangement that is lower for the host's own atom too, and that gain would count as binding.", "doubts": ["At the start, the guest lies over 1 Å from its place in the hop of the host's own atom."], "barrier_eV": {"r²SCAN": 0.44, "PBEsol": 0.38, "RPBE": 0.35}, "end_over_start_eV": {"r²SCAN": -0.63, "PBEsol": -0.58, "RPBE": -0.52}, "substitution_energy_eV": {"r²SCAN": -1.63, "PBEsol": -1.32, "RPBE": -1.58}, "log10_of_the_hop's_rate_per_s": {"100 °C": {"r²SCAN": 6.9, "PBEsol": 7.7, "RPBE": 8.2, "spread": 1.3}, "400 °C": {"r²SCAN": 9.8, "PBEsol": 10.3, "RPBE": 10.5, "spread": 0.7}}, "in_r²SCAN": {"with_no_vacancy": {"distance_from_the_site_Å": 1.0, "neighbours": {"N": {"count": 2, "shortest_Å": 2.02, "mean_Å": 2.07}, "Si": {"count": 1, "shortest_Å": 2.7, "mean_Å": 2.7}, "W": {"count": 5, "shortest_Å": 2.94, "mean_Å": 3.08}}, "charge_e": 0.89, "volume_Å³": 3.5, "moment_μB": 0.0}, "at_the_start": {"neighbours": {"N": {"count": 2, "shortest_Å": 2.19, "mean_Å": 2.19}, "Si": {"count": 2, "shortest_Å": 2.75, "mean_Å": 2.78}, "W": {"count": 5, "shortest_Å": 3.21, "mean_Å": 3.26}}, "charge_e": 0.9, "volume_Å³": 3.7, "moment_μB": 0.0, "atoms_near": "N -1.20 -1.26 -1.33; N 2.11 -0.35 -0.49; N -0.49 0.37 2.37; N 1.29 1.91 0.98; Si 0.04 2.75 0.06; N -2.68 0.20 0.63; Si 2.61 0.79 0.68; Si 0.70 1.63 2.62; W -1.18 -2.97 -0.24; W 0.25 -1.92 -2.58; W -2.93 -0.18 -1.34; W -2.06 -0.91 2.41; W -2.47 2.17 0.66; W 2.17 -0.26 -2.55; N 1.51 -2.72 1.37; W 2.39 -2.36 -0.53; N 2.75 -0.12 2.10; N -2.30 -2.44 1.18"}, "at_the_top": {"neighbours": {"Si": {"count": 2, "shortest_Å": 2.6, "mean_Å": 2.62}, "W": {"count": 3, "shortest_Å": 2.87, "mean_Å": 3.01}}, "charge_e": 0.88, "volume_Å³": 4.0, "moment_μB": 0.0, "atoms_near": "N -0.79 -2.31 0.46; Si 0.76 -0.85 -2.34; Si 0.52 1.70 1.96; W -2.53 -1.26 0.52; Si 2.47 1.20 -0.96; N 1.21 1.87 -1.91; W 2.60 -1.33 -0.72; N 0.78 2.90 0.88; W 0.67 -2.98 -0.75; N -2.24 -1.56 -1.61; N 2.65 -1.41 1.33; W -1.46 0.09 -3.03; W -2.03 1.10 2.48; N -3.43 0.36 -0.12; N -2.29 -0.87 2.47; N 1.76 0.90 2.88; N -2.35 1.90 -1.89; N -2.17 2.59 1.18"}, "moving_most_across_the_top": "the guest", "at_the_end": {"neighbours": {"N": {"count": 4, "shortest_Å": 2.02, "mean_Å": 2.21}, "Si": {"count": 1, "shortest_Å": 2.67, "mean_Å": 2.67}, "W": {"count": 3, "shortest_Å": 3.09, "mean_Å": 3.23}}, "charge_e": 0.9, "volume_Å³": 3.5, "moment_μB": 0.0}, "jump_Å": 3.95, "neighbours_left_behind": 8, "other_atoms_that_moved_over_1_Å": [], "band": [[0.0, 0.0], [0.7, 0.09], [1.6, 0.37], [2.2, 0.45], [2.7, 0.27], [3.2, -0.16], [3.6, -0.48], [4.0]], "other_bands'_tops_eV": ["0.54"], "moved_with_spin": false, "rise_in_the_cell's_pressure_from_start_to_top_GPa": 0.09, "estimated_change_at_a_relaxed_volume_eV": {"barrier": -0.01}}}, {"hop": 2, "cell": 1, "between_sites_of": "W", "barrier_eV": {"r²SCAN": 0.33, "PBEsol": 0.38, "RPBE": 0.24}, "end_over_start_eV": {"r²SCAN": 0.09, "PBEsol": 0.1, "RPBE": 0.08}, "substitution_energy_eV": {"r²SCAN": -1.42, "PBEsol": -0.87}, "activation_over_the_host's_own_atom_eV": {"r²SCAN": -1.01, "PBEsol": -1.04, "RPBE": -0.98}, "log10_of_the_hop's_rate_per_s": {"100 °C": {"r²SCAN": 8.4, "PBEsol": 7.7, "RPBE": 9.7, "spread": 2.0}, "400 °C": {"r²SCAN": 10.7, "PBEsol": 10.3, "RPBE": 11.4, "spread": 1.1}}, "in_r²SCAN": {"with_no_vacancy": {"distance_from_the_site_Å": 0.2, "neighbours": {"N": {"count": 4, "shortest_Å": 1.99, "mean_Å": 2.11}, "Si": {"count": 1, "shortest_Å": 2.8, "mean_Å": 2.8}, "W": {"count": 5, "shortest_Å": 2.85, "mean_Å": 3.05}}, "charge_e": 0.88, "volume_Å³": 3.1, "moment_μB": 0.0}, "at_the_start": {"neighbours": {"N": {"count": 4, "shortest_Å": 1.96, "mean_Å": 2.06}, "W": {"count": 4, "shortest_Å": 2.96, "mean_Å": 3.06}}, "charge_e": 0.89, "volume_Å³": 3.0, "moment_μB": 0.0, "cell's_moment_μB": 0.4, "atoms_near": "N -1.95 0.16 -0.19; N 1.72 0.74 0.79; N 0.42 1.32 -1.59; N 0.18 -2.13 -0.07; N -0.97 0.00 2.52; Si 2.82 0.31 -0.53; W 1.08 -0.44 2.72; N -1.14 -0.87 -2.59; W 0.00 -2.30 -1.86; W -1.29 1.12 -2.56; Si 1.79 2.42 1.16; W -2.84 0.86 1.27; W 1.79 0.40 -2.85; W -2.83 -1.21 -1.49; N 2.33 -1.95 1.76; W 0.70 -3.07 1.66; N 0.62 2.59 2.37"}, "at_the_top": {"neighbours": {"N": {"count": 3, "shortest_Å": 1.87, "mean_Å": 1.94}, "W": {"count": 5, "shortest_Å": 2.77, "mean_Å": 2.91}}, "charge_e": 0.88, "volume_Å³": 3.0, "moment_μB": 0.0, "atoms_near": "N -1.12 1.14 -0.98; N 1.03 -1.44 -0.75; N -0.18 0.91 1.81; W -2.03 1.79 0.58; W 1.87 0.46 2.03; N -2.07 -1.71 -0.92; W 1.50 -2.25 1.05; N 2.41 1.67 0.10; W -2.10 -0.31 -2.16; W 0.82 -1.46 -2.55; N -0.88 -2.57 1.48; N -0.38 -0.05 -3.26; W -1.90 0.32 2.87; N 3.11 -1.07 1.10"}, "moving_most_across_the_top": "the guest", "at_the_end": {"neighbours": {"N": {"count": 5, "shortest_Å": 2.01, "mean_Å": 2.14}, "W": {"count": 8, "shortest_Å": 2.76, "mean_Å": 3.05}}, "charge_e": 0.88, "volume_Å³": 2.9, "moment_μB": 0.0, "cell's_moment_μB": 0.5}, "jump_Å": 2.28, "neighbours_left_behind": 3, "other_atoms_that_moved_over_1_Å": [], "band": [[0.0, 0.0], [0.0, 0.04], [0.3, 0.06], [0.9, 0.24], [1.4, 0.34], [1.9, 0.27], [2.2, 0.24], [2.2, 0.19], [2.2, 0.06], [2.2, 0.04], [2.3, 0.05]], "band's_warnings": ["neb_end_point"], "moved_with_spin": false, "rise_in_the_cell's_pressure_from_start_to_top_GPa": 0.49, "estimated_change_at_a_relaxed_volume_eV": {"barrier": 0.0}}}, {"hop": 3, "cell": 2, "between_sites_of": "W", "no_binding": "Beside the vacancy the guest led to an arrangement that is lower for the host's own atom too, and that gain would count as binding.", "doubts": ["Some of these results are doubtful; see the notes after them."], "barrier_eV": {"r²SCAN": 0.35, "PBEsol": 0.38, "RPBE": 0.35}, "end_over_start_eV": {"r²SCAN": -0.23, "PBEsol": -0.2, "RPBE": -0.13}, "substitution_energy_eV": {"r²SCAN": -1.04, "PBEsol": -0.76, "RPBE": -0.87}, "log10_of_the_hop's_rate_per_s": {"100 °C": {"r²SCAN": 8.1, "PBEsol": 7.8, "RPBE": 8.2, "spread": 0.4}, "400 °C": {"r²SCAN": 10.5, "PBEsol": 10.3, "RPBE": 10.6, "spread": 0.3}}, "host_settled_by_eV": {"r²SCAN": 0.35}, "in_r²SCAN": {"with_no_vacancy": {"distance_from_the_site_Å": 0.4, "neighbours": {"N": {"count": 3, "shortest_Å": 1.99, "mean_Å": 2.02}, "Si": {"count": 2, "shortest_Å": 2.43, "mean_Å": 2.51}, "W": {"count": 4, "shortest_Å": 2.74, "mean_Å": 2.83}}, "charge_e": 0.86, "volume_Å³": 2.9, "moment_μB": 0.0}, "at_the_start": {"neighbours": {"N": {"count": 3, "shortest_Å": 1.91, "mean_Å": 2.06}, "Si": {"count": 2, "shortest_Å": 2.51, "mean_Å": 2.55}, "W": {"count": 3, "shortest_Å": 2.85, "mean_Å": 2.92}}, "charge_e": null, "moment_μB": 0.0, "atoms_near": "N 1.16 -1.02 1.13; N -0.21 -1.56 -1.36; N -0.01 1.02 -1.95; Si 0.62 -0.53 -2.37; Si -1.37 2.00 0.89; W -2.60 -0.29 1.12; W 2.52 -1.46 -0.24; Si -1.86 -1.78 -1.49; W 0.06 2.76 -1.15; N 1.26 1.55 2.34; N -2.38 -2.06 0.22; N 2.38 -0.61 -2.13; W 1.76 2.74 0.90; W 2.71 0.15 2.06; N 2.11 2.57 -1.16; N -2.76 -0.29 -2.22"}, "at_the_top": {"neighbours": {"N": {"count": 2, "shortest_Å": 1.81, "mean_Å": 1.88}, "Si": {"count": 1, "shortest_Å": 2.35, "mean_Å": 2.35}, "W": {"count": 6, "shortest_Å": 2.78, "mean_Å": 3.07}}, "charge_e": 0.86, "volume_Å³": 3.2, "moment_μB": 0.0, "atoms_near": "N 1.03 -1.49 -0.03; N 1.12 1.13 1.14; Si -1.62 1.67 -0.38; W 2.61 -0.29 0.89; W -2.75 -0.70 -0.10; W 1.64 2.35 -0.28; N -0.18 0.61 -3.13; W -0.07 2.33 -2.32; N -0.33 -2.07 -2.56; W 0.12 2.78 1.80; W 2.34 -1.87 -1.43; W 1.36 -2.91 1.13"}, "moving_most_across_the_top": "the guest", "at_the_end": {"neighbours": {"N": {"count": 3, "shortest_Å": 2.0, "mean_Å": 2.13}, "W": {"count": 7, "shortest_Å": 2.96, "mean_Å": 3.09}}, "charge_e": 0.89, "volume_Å³": 3.4, "moment_μB": 0.0}, "jump_Å": 2.75, "neighbours_left_behind": 6, "other_atoms_that_moved_over_1_Å": [], "band": [[0.0, 0.0], [0.4, 0.12], [0.8, 0.27], [1.3, 0.33], [1.6, 0.27], [2.0, 0.11], [2.3, -0.12], [2.8, -0.24]], "moved_with_spin": false, "rise_in_the_cell's_pressure_from_start_to_top_GPa": 0.16, "estimated_change_at_a_relaxed_volume_eV": {"barrier": -0.01}}, "notes_on_the_results": {"doubts": ["The host settled by 0.3 eV around this guest, so its cell is no longer quite the one that other guests met."]}}, {"hop": 4, "cell": 3, "between_sites_of": "W", "no_binding": "Beside the vacancy the guest led to an arrangement that is lower for the host's own atom too, and that gain would count as binding.", "barrier_eV": {"r²SCAN": 0.31, "PBEsol": 0.31, "RPBE": 0.27}, "end_over_start_eV": {"r²SCAN": 0.12, "PBEsol": 0.11, "RPBE": 0.13}, "substitution_energy_eV": {"r²SCAN": -1.05, "PBEsol": -0.81, "RPBE": -1.01}, "log10_of_the_hop's_rate_per_s": {"100 °C": {"r²SCAN": 8.6, "PBEsol": 8.7, "RPBE": 9.3, "spread": 0.7}, "400 °C": {"r²SCAN": 10.8, "PBEsol": 10.8, "RPBE": 11.2, "spread": 0.4}}, "host_settled_by_eV": {"r²SCAN": 0.08}, "in_r²SCAN": {"with_no_vacancy": {"distance_from_the_site_Å": 0.4, "neighbours": {"N": {"count": 2, "shortest_Å": 1.88, "mean_Å": 1.93}, "Si": {"count": 2, "shortest_Å": 2.54, "mean_Å": 2.67}, "W": {"count": 5, "shortest_Å": 2.67, "mean_Å": 2.86}}, "charge_e": 0.86, "volume_Å³": 2.9, "moment_μB": 0.0}, "at_the_start": {"neighbours": {"N": {"count": 4, "shortest_Å": 1.87, "mean_Å": 2.06}, "W": {"count": 3, "shortest_Å": 2.8, "mean_Å": 2.98}}, "charge_e": 0.88, "volume_Å³": 2.9, "moment_μB": 0.0, "cell's_moment_μB": 0.1}, "at_the_top": {"neighbours": {"N": {"count": 3, "shortest_Å": 1.81, "mean_Å": 1.89}, "Si": {"count": 1, "shortest_Å": 2.77, "mean_Å": 2.77}, "W": {"count": 2, "shortest_Å": 2.67, "mean_Å": 2.8}}, "charge_e": 0.88, "volume_Å³": 3.1, "moment_μB": 0.0, "cell's_moment_μB": 0.8, "atoms_near": "N -0.32 1.76 -0.27; N 1.25 -1.17 -0.73; N -0.83 -1.49 1.05; W 0.41 -2.64 -0.01; Si 1.13 2.52 -0.24; N 2.36 1.59 0.57; W -2.36 -0.37 1.69; N -0.75 0.06 -2.88; Si -1.76 2.55 -0.32; N 1.24 -0.40 2.90; Si 2.49 -1.01 -1.87; Si -1.83 -2.60 -0.94; N -2.92 1.73 0.74"}, "moving_most_across_the_top": "the guest", "at_the_end": {"neighbours": {"N": {"count": 5, "shortest_Å": 1.94, "mean_Å": 2.14}, "Si": {"count": 1, "shortest_Å": 2.6, "mean_Å": 2.6}, "W": {"count": 3, "shortest_Å": 2.8, "mean_Å": 3.06}}, "charge_e": 0.89, "volume_Å³": 3.0, "moment_μB": 0.0, "cell's_moment_μB": 1.1}, "jump_Å": 1.86, "neighbours_left_behind": 2, "other_atoms_that_moved_over_1_Å": [], "band": [[0.0, 0.0], [0.3, 0.08], [0.7, 0.23], [1.0, 0.29], [1.2, 0.26], [1.6, 0.15], [1.9, 0.11]], "moved_with_spin": false, "rise_in_the_cell's_pressure_from_start_to_top_GPa": 0.44, "estimated_change_at_a_relaxed_volume_eV": {"barrier": 0.0}}}], "run_times": ["r²SCAN relaxations and elastic bands in our DFT code, for a hop into a vacancy, 4 runs (111 atoms): 37 to 59 s each on one H200.", "searches for lower electronic states, and single points in r²SCAN, PBEsol and RPBE, in our DFT code, 6 runs (111 to 112 atoms): 36 to 115 s each on one H200.", "a search for paths on the learned potential PET-MAD-S 1.6, 4 runs (111 atoms): 458 to 502 s each on 4 vCPUs (AMD EPYC).", "r²SCAN relaxations and elastic bands in our DFT code, for a hop into a vacancy, 4 runs (111 atoms): 27 to 58 s each on one H100.", "searches for lower electronic states, and single points in r²SCAN, PBEsol and RPBE, in our DFT code, 11 runs (111 to 112 atoms): 28 to 130 s each on one H100.", "r²SCAN relaxations in our DFT code, of a guest on the host's site, 4 runs (112 atoms): 125 to 258 s each on 8 vCPUs (AMD EPYC, AMD EPYC 9755).", "r²SCAN relaxation of an element's crystal in our DFT code, 2 runs (1 atoms): 8 to 9 s each on 8 vCPUs (AMD EPYC).", "PBEsol relaxation of an element's crystal in our DFT code, 2 runs (1 atoms): 7 s each on 8 vCPUs (AMD EPYC).", "RPBE relaxation of an element's crystal in our DFT code, 2 runs (1 atoms): 6 to 8 s each on 8 vCPUs (AMD EPYC)."]}